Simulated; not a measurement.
{"formula": "AgCrZrS4", "space_group": "P2", "property": "band gap", "method": {"name": "HSE06, without phonons or spin–orbit coupling", "program": "dft", "known_error": "In our tests on 44 magnetic insulators of 3d metals, HSE06 missed the measured gap, mostly an edge of absorption, by 0.7 eV on average, and was usually too wide."}, "notes": ["Whether the gap is direct is judged in the zone of the magnetic cell, which is twice as large as the crystal's primitive cell and folds its bands.", "HSE06 can open a false gap in a magnetic chalcogenide, pnictide or intermetallic compound of V, Cr, Fe, Co or Ni that is really a metal, or make a real gap far too wide: in one of our tests three times the measured one.", "The remaining notes are on the crystal's structure and ground state.", "r²SCAN can choose the wrong magnetic order, or give one to a crystal that really has none."], "caution": "The crystal's structure or ground state is in some doubt; see the notes after the results.", "values": {"band_gap_eV": 1.73, "gap_type": "indirect", "least_direct_gap_eV": 1.84}, "structure": {"cell": {"a": 6.195, "b": 7.174, "c": 6.522, "beta": 95.22}, "sites": [["Ag", "1a", 0, 0, 0], ["Ag", "1a", 0, 0.4365, 0], ["Cr", "1b", 0, 0.414, 0.5], ["Cr", "1d", 0.5, 0.1597, 0.5], ["Zr", "1b", 0, -0.0754, 0.5], ["Zr", "1d", 0.5, 0.6495, 0.5], ["S", "2e", 0.1789, 0.656, 0.7224], ["S", "2e", 0.1981, 0.1778, 0.7138], ["S", "2e", 0.3048, 0.3971, 0.2905], ["S", "2e", 0.3225, -0.0807, 0.2794]], "relaxed_in": "r²SCAN", "starting_structure": "a calculated one from the Materials Project"}, "ground_state": {"method": "r²SCAN", "program": "dft", "energy_above_hull_meV_per_atom": 28, "band_gap_eV": 1.12, "magnetic_order": "antiferromagnetic"}, "notes_on_the_results": {"notes": ["The remaining notes are on the crystal's structure and ground state.", "The crystal's relaxation moved far from the starting structure.", "Another structure of this formula, one from the Materials Project in space group Imma, lies 22 meV per atom below the crystal."]}, "run_times": {"this_property": ["HSE06 single point (28 atoms, 16 k-points, spin-polarised): 2.1 min on 32 vCPUs (Intel Xeon)."]}}